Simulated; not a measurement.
{"formula": "BaMgCr2O8", "space_group": "P-3m1", "property": "band gap", "method": {"name": "HSE06, without phonons or spin–orbit coupling, but for the values that name the coupling", "program": "dft", "known_error": "We have no test on chromates, and in our tests on 35 oxides of other early transition metals with wide gaps, HSE06 lay 1.0 eV above the measured edge of absorption on average."}, "notes": ["The chromate ion also absorbs light below this gap, by an excitation within the ion, so the gap is no edge of absorption."], "values": {"band_gap_eV": 3.99, "gap_type": "direct", "valence_top_at": "Γ", "conduction_bottom_at": "Γ", "least_direct_gap_eV": 3.99, "band_gap_with_spin_orbit_eV": 3.99}, "structure": {"cell": {"a": 5.441, "c": 7.231}, "sites": [["Ba", "1a", 0, 0, 0], ["Mg", "1b", 0, 0, 0.5], ["Cr", "2d", "1/3", "2/3", 0.2488], ["O", "2d", "1/3", "2/3", 0.0237], ["O", "6i", 0.1681, 0.8319, 0.3195]], "relaxed_in": "r²SCAN", "starting_structure": "a calculated one from the Alexandria database"}, "ground_state": {"method": "r²SCAN", "program": "dft", "energy_above_hull_meV_per_atom": 5, "band_gap_eV": 2.87, "magnetic_order": "none"}, "notes_on_the_results": {"notes": ["Spin–orbit coupling doesn't change the gap in r²SCAN on this structure, and so is taken not to change HSE06's."]}, "run_times": {"this_property": ["HSE06 single point with band energies (12 atoms, 72 k-points, bands at 1 k-point): 18 s on 16 vCPUs (AMD EPYC).", "r²SCAN+SOC single point with band energies (12 atoms, 72 k-points, with a search for the band edges over many further k-points): 10 s on 16 vCPUs (AMD EPYC).", "Together these used 7.5 vCPU-minutes.", "Of these, the runs added for a study of the band edges with spin–orbit coupling (methods run: r²SCAN+SOC) used 2.7 vCPU-minutes.", "A calculation may also rest on runs that weren't added for it."]}}